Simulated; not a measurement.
{"formula": "Mg4VN4", "space_group": "P-1", "property": "orbital make-up of the electronic states", "method": {"name": "r²SCAN, with Löwdin's projections of the states", "program": "our DFT code", "known_error": "In our tests on 61 crystals, our DFT code and VASP agreed within 0.05 eV on a centre and 1 point on a share nine times in ten, but another choice of orbitals often changes a share by 10 to 60% of itself, and typically moves a centre by 0.1 eV, or by 0.3 for an early metal's d and 0.7 for a metal's p."}, "notes": ["Our DFT code projects the states on free atoms' orbitals, made orthogonal by Löwdin's method, and our own script averages over energy, so counts and shares are approximate.", "A shell's centre is the mean energy of the middle 80% of its filled states, over all its element's atoms, and its marks are the means around their 10% and 90% points. Its count includes its share of the bonds, so a formally empty shell has one too.", "What a shell has below the lowest energy that is counted, as in the 2s bands of N, O and F, is left out, so its count can be short.", "Energies are from the valence-band top, and states are counted down to −12 eV. A shell may have gaps between its marks, so its centre is a mean and needn't be a level. Weight in a distant band can pull a mark far out, and the centre too.", "The shares of the highest filled and the lowest empty state are means over any states that are degenerate with them. Those within 0.3 eV can differ, since a flatter band nearby can outweigh that state.", "The remaining notes are on the crystal's structure and ground state.", "r²SCAN can choose the wrong magnetic order, or give one to a crystal that really has none."], "caution": "Some of these results are doubtful; see the notes after them.", "structure": {"cell": {"a": 5.351, "b": 5.346, "c": 8.178, "alpha": 71.42, "beta": 84.12, "gamma": 69.5}, "sites": [["Mg", "2i", 0.2276, 0.3312, 0.2952], ["Mg", "2i", 0.245, 0.5494, 0.9189], ["Mg", "2i", 0.2473, 0.9603, 0.0938], ["Mg", "2i", 0.2564, 0.7426, 0.5023], ["V", "2i", 0.2284, 0.1108, 0.7343], ["N", "2i", 0.0119, 0.3031, 0.88], ["N", "2i", 0.0143, 0.92, 0.6959], ["N", "2i", 0.3314, 0.3123, 0.5361], ["N", "2i", 0.4907, 0.819, 0.8794]], "relaxed_in": "r²SCAN", "starting_structure": "a calculated one from the Materials Project"}, "values": {"filled_shells": {"V 3d": {"electrons_per_atom": 3.3, "centre_eV": -4.85, "lower_mark_eV": -6.6, "upper_mark_eV": -1.4}, "N 2p": {"electrons_per_atom": 4.7, "centre_eV": -4.58, "lower_mark_eV": -6.5, "upper_mark_eV": -3.0}}, "shares_within_0.3_eV_of_the_valence_band_top_percent": {"V 3d": 43, "N 2p": 15, "the rest": 42}, "shares_within_0.3_eV_of_the_conduction_band_bottom_percent": {"V 3d": 63, "N 2p": 19, "the rest": 18}, "shares_of_the_highest_filled_state_percent": {"V 3d": 51, "N 2p": 17, "the rest": 32}, "shares_of_the_lowest_empty_state_percent": {"V 3d": 66, "N 2p": 19, "the rest": 15}}, "ground_state": {"method": "r²SCAN", "program": "our DFT code", "energy_above_hull_meV_per_atom": 53, "magnetic_order": "antiferromagnetic"}, "notes_on_the_results": {"notes": ["The rest of the states lies in shells that aren't named, such as most elements' outer s, or in no orbital, as between the atoms. At the valence-band top it is so large that the named shells are a poor description. Most metals' empty p shells aren't projected on, so their neighbours' counts and shares take in part of that weight.", "The remaining notes are on the crystal's structure and ground state.", "In r²SCAN, a gap as narrow as this crystal's is often half the real one, or less."]}, "run_times": {"this_property": ["Our DFT code, r²SCAN single point with density of states (36 atoms, 80 k-points, 490-point k-mesh for the density of states, spin-polarised): 10 min on 16 vCPUs (AMD EPYC)."]}}